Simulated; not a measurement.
{"formula": "Cu12Ge3Si", "space_group": "P4/mmm", "property": "Bader charges", "method": {"name": "r²SCAN, with Bader's analysis of the density", "program": "our DFT code", "known_error": "In our tests on over 100 crystals, our DFT code's and VASP's mean charges of an element differed by 0.01 e in the median, and by about 0.3 e at most, in perchlorates, where our DFT code's match a calculation with all the electrons."}, "notes": ["A Bader charge is not an oxidation state: in a salt it's usually smaller, and in an alloy it also counts how the atoms share the space.", "Our own script averages the atoms' charges, and gives any maximum of the density on a bond between two like atoms of a non-metal or metalloid to those atoms.", "Electrons between the atoms, as in an electride, count as an atom's unless the density has a maximum there."], "values": {"mean_charges_e": {"Cu": 0.03, "Ge": -0.12, "Si": 0.02}, "mean_basin_volumes_Å3": {"Cu": 11.4, "Ge": 14.9, "Si": 13.4}}, "structure": {"cell": {"a": 3.652, "c": 14.635}, "sites": [["Cu", "1a", 0, 0, 0], ["Cu", "1b", 0, 0, 0.5], ["Cu", "2g", 0, 0, 0.2532], ["Cu", "4i", 0, 0.5, 0.1263], ["Cu", "4i", 0, 0.5, 0.3803], ["Ge", "1c", 0.5, 0.5, 0], ["Ge", "2h", 0.5, 0.5, 0.2525], ["Si", "1d", 0.5, 0.5, 0.5]], "relaxed_in": "r²SCAN", "starting_structure": "a calculated one from the Alexandria database"}, "ground_state": {"method": "r²SCAN", "program": "our DFT code", "energy_above_hull_meV_per_atom": 41, "magnetic_order": "none"}, "run_times": {"this_property": ["Our DFT code, r²SCAN single point with Bader charges (16 atoms, 1,176 k-points): 22 s on 16 vCPUs (AMD EPYC)."]}}